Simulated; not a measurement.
{"material": "amorphous SiO₂/largely crystalline HfO₂ with an oxide layer of 75% Nb and 25% Zr", "family": "dipole layers between amorphous silica and largely crystalline hafnia", "design": {"dopant": "Nb", "codopant": "Zr", "share": 25}, "added_cations_1e14_per_cm2": {"Nb": 5.44, "Zr": 1.81}, "method": "Learned potentials made this structure. NEP89 quenched the two films, and PET-MAD relaxed them, and then, with every mass set to 25 u, melted the middle of the stack at 5000 K, held it at 3200 K for 4.5 ps, cooled it to 1400 K in 9 ps and then to 100 K, and relaxed it. r²SCAN at 500 eV (PAW, Γ point, dipole correction) then relaxed it for up to 12 steps, towards 0.12 eV/Å. Atoms tagged 0 stayed where the potentials put them, and those tagged 2 moved as one body. The undoped stacks' and crystalline oxides' values were calculated beforehand in the DFT code, with the same PAW files. A threshold shift is the vacuum step of a blank, which is the same stack with a layer of HfO₂, less this stack's.", "check_against_measurements": "This method missed its check: for six elements, differences between mean shifts were 0.32 V off, where 0.25 was allowed and predicting no change gives 0.44. That supports a large change's direction, and not its size. The other quantities are unchecked. No measured shift was compared for Nb. No measured shift was compared for Zr.", "limits": "There is no silicon channel, gate metal or fixed charge, and the layer was put at the interface by hand. The potentials have no explicit long-range electrostatics. PET-MAD's energies favour large dipoles more than r²SCAN's do, so it probably exaggerates differences between layers. The slab's free faces can set its gap. The melt's height is fixed by an assumed volume for each oxide, which the added thickness mostly repeats.", "note": "This is one small glass. Its step scatters from glass to glass by 0.6 to 1.2 V, depending on the layer, so only the mean of many is a prediction. A state's shares are as the DFT code divides it among the atoms, and another division would give other shares.", "zero_of_the_shifts": "The blank only adds HfO₂ to HfO₂, which should shift nothing, yet its vacuum step lies 0.26 ± 0.05 V from that of the stack with no layer, for an unknown cause. So the zero of these shifts is unsure by about that much, and those from the blank were mostly more negative than the measured ones. This layer's mean shift is negative from the blank and positive from the stack with no layer, so the calculation doesn't show which way it moves a threshold.", "threshold_shift_of_all_cells_V": {"mean": -0.156, "standard_error": 0.06, "cells": 126, "mean_from_the_stack_with_no_layer": 0.112}, "r2SCAN": {"vacuum_step_hafnia_less_silica_eV": -0.68, "slab_gap_eV": 3.089, "highest_filled_state_shares": {"O": 0.95, "Si": 0.0, "Hf": 0.05, "Nb": 0.0, "Zr": 0.0}, "lowest_empty_state_shares": {"O": 0.31, "Si": 0.02, "Hf": 0.0, "Nb": 0.66, "Zr": 0.0}, "threshold_shift_V": -1.216, "largest_force_left_eV_per_angstrom": 0.088, "dopants": {"Nb": {"effective_coordination_number": 4.78, "oxygen_bond_angstrom": 1.919, "share_of_its_oxygens_on_Si": 0.38, "share_of_its_oxygens_on_Hf": 0.48}, "Zr": {"effective_coordination_number": 5.67, "oxygen_bond_angstrom": 2.112, "share_of_its_oxygens_on_Si": 0.08, "share_of_its_oxygens_on_Hf": 0.67}}, "Si_O_Si_bridges": 40, "oxygens_on_one_Si": 15, "O_O_bonds": 0}, "structure_from_the_learned_potentials": {"cell_angstrom": [10.5, 10.5, 30.0], "elements": "O O O O Si Si O Si Si Si Si O O Si O O O O Si O O O Si O O O Si Si O Si Si Si Si O O O O Si O O O Si O Si O O O O Si O O O O O O Si Si O Si O O O O O Si O O O O Si O O Hf O O O O O O O O O O O O O O Hf O Hf O Hf O O Hf O O O O O Hf Hf O Hf O O O O O Hf O Hf Hf Hf O Hf O Hf O Hf O O O O O O Hf Hf Hf O Hf O O O Hf Hf Hf O O O O Hf Hf O O O O Nb Nb O O O Nb O O O O Nb Zr O O Zr O Nb O O Nb O O O O", "tags": "111001101011111101001001001001000101011101111011100000110100111010100101112111121122211222112212121121212222222112221212121211122212112121121112111111111111111111111111111", "positions_angstrom": [[1.742, 3.495, 11.353], [1.695, 2.821, 14.138], [3.662, 4.34, 12.931], [1.158, 9.436, 7.477], [10.282, 9.322, 8.283], [6.075, 4.178, 10.522], [3.207, 9.651, 13.127], [3.871, 9.848, 6.792], [4.468, 4.841, 14.273], [7.702, 5.45, 6.743], [4.292, 0.054, 9.525], [4.878, 8.224, 11.495], [1.456, 6.004, 11.096], [0.686, 6.88, 12.198], [5.397, 0.197, 12.307], [1.052, 0.468, 11.986], [6.388, 6.367, 6.544], [0.995, 8.429, 11.918], [8.786, 3.986, 9.136], [4.925, 8.612, 6.622], [10.276, 4.326, 9.721], [4.45, 1.598, 9.113], [5.206, 7.167, 7.304], [9.29, 9.788, 12.41], [5.641, 7.363, 8.869], [8.546, 9.056, 5.704], [4.772, 9.217, 12.8], [4.771, 2.083, 7.6], [7.656, 3.997, 6.008], [1.309, 4.659, 10.23], [1.164, 9.407, 5.866], [3.706, 4.853, 8.2], [9.131, 0.048, 6.106], [4.958, 4.647, 9.372], [3.899, 6.18, 7.264], [7.619, 3.628, 10.214], [9.299, 10.493, 7.736], [1.619, 1.981, 15.634], [7.459, 0.127, 14.043], [7.337, 7.867, 10.837], [9.624, 7.906, 7.823], [0.103, 9.701, 11.493], [5.001, 0.48, 18.514], [8.567, 9.467, 13.852], [5.731, 9.833, 9.706], [0.422, 7.996, 5.457], [3.218, 10.473, 10.694], [6.408, 5.441, 11.511], [5.909, 8.275, 10.198], [3.931, 3.467, 7.368], [6.352, 2.299, 7.468], [4.395, 0.877, 6.556], [0.125, 0.099, 5.4], [2.744, 9.601, 5.607], [7.916, 7.953, 13.603], [2.638, 0.275, 12.13], [9.46, 7.758, 6.187], [1.14, 6.591, 13.72], [7.792, 2.586, 6.814], [8.871, 6.288, 5.967], [7.365, 3.279, 15.671], [9.47, 9.492, 15.19], [9.61, 6.638, 11.769], [8.246, 1.367, 5.824], [5.211, 1.806, 12.437], [8.867, 2.793, 8.025], [5.922, 2.374, 13.709], [2.251, 5.004, 8.898], [7.91, 5.144, 8.348], [2.495, 3.223, 12.788], [3.472, 9.816, 8.379], [10.385, 9.582, 9.891], [1.366, 2.538, 19.108], [3.676, 6.18, 14.799], [1.315, 9.538, 24.597], [9.464, 5.085, 16.217], [5.42, 9.688, 20.574], [8.573, 6.061, 20.964], [6.219, 7.598, 19.482], [6.558, 6.04, 24.6], [2.659, 0.751, 15.743], [7.931, 4.143, 18.81], [1.63, 7.788, 22.781], [9.373, 9.543, 24.548], [9.37, 6.047, 24.555], [5.395, 3.174, 17.815], [0.074, 2.47, 20.662], [5.41, 0.79, 24.169], [4.16, 4.297, 22.587], [8.002, 6.043, 23.078], [2.019, 5.685, 16.801], [4.347, 7.935, 20.426], [4.16, 0.79, 22.582], [6.886, 4.292, 22.784], [5.275, 7.353, 15.752], [6.885, 0.791, 22.784], [3.356, 6.126, 20.886], [4.116, 6.05, 24.546], [0.358, 7.465, 16.27], [3.415, 8.512, 18.721], [5.414, 4.292, 24.172], [4.049, 0.729, 20.374], [6.884, 7.792, 22.787], [4.056, 4.239, 20.556], [1.633, 0.79, 22.78], [9.412, 0.792, 22.594], [9.372, 2.541, 24.549], [6.559, 9.542, 24.6], [1.631, 4.294, 22.775], [2.748, 9.539, 23.064], [4.117, 9.543, 24.537], [9.254, 0.801, 20.308], [1.564, 9.23, 19.257], [0.168, 0.79, 24.175], [9.411, 4.294, 22.595], [5.41, 7.791, 24.173], [5.228, 0.722, 15.875], [0.168, 4.291, 24.176], [4.215, 3.688, 15.357], [0.165, 7.789, 24.179], [10.207, 1.288, 18.504], [1.314, 6.036, 24.598], [8.062, 9.531, 20.873], [1.315, 2.544, 24.592], [2.484, 0.718, 18.938], [2.807, 2.47, 20.918], [6.772, 5.973, 18.447], [2.751, 6.042, 23.067], [8.0, 9.542, 23.076], [4.117, 2.542, 24.536], [9.31, 4.18, 20.458], [6.559, 2.541, 24.596], [4.872, 5.963, 17.382], [2.89, 9.484, 20.966], [8.002, 2.541, 23.075], [9.242, 7.955, 20.221], [2.749, 2.543, 23.062], [5.301, 2.421, 20.547], [8.07, 2.631, 20.938], [9.413, 7.788, 22.594], [0.555, 7.434, 19.3], [3.663, 4.336, 17.14], [6.629, 9.652, 18.837], [4.16, 7.79, 22.584], [8.71, 6.728, 18.535], [8.718, 9.417, 18.393], [0.9, 9.676, 17.425], [1.926, 7.055, 15.468], [7.812, 6.6, 12.262], [5.692, 8.869, 17.08], [7.437, 1.078, 19.161], [2.904, 3.992, 18.961], [6.568, 2.786, 19.172], [0.06, 9.698, 20.502], [5.937, 5.527, 14.333], [1.928, 2.94, 16.928], [3.239, 8.35, 15.981], [7.878, 4.989, 15.273], [10.47, 6.046, 17.738], [3.395, 1.774, 12.528], [0.109, 1.398, 15.806], [3.82, 10.18, 17.007], [0.226, 4.425, 19.001], [6.769, 1.403, 15.289], [5.433, 2.834, 11.227], [7.107, 6.418, 16.382], [9.782, 10.495, 16.883], [5.786, 4.84, 19.843], [8.394, 5.176, 13.491], [5.348, 8.519, 14.104], [7.962, 0.791, 16.606]]}, "structure_after_r2SCAN": {"cell_angstrom": [10.5, 10.5, 30.0], "elements": "O O O O Si Si O Si Si Si Si O O Si O O O O Si O O O Si O O O Si Si O Si Si Si Si O O O O Si O O O Si O Si O O O O Si O O O O O O Si Si O Si O O O O O Si O O O O Si O O Hf O O O O O O O O O O O O O O Hf O Hf O Hf O O Hf O O O O O Hf Hf O Hf O O O O O Hf O Hf Hf Hf O Hf O Hf O Hf O O O O O O Hf Hf Hf O Hf O O O Hf Hf Hf O O O O Hf Hf O O O O Nb Nb O O O Nb O O O O Nb Zr O O Zr O Nb O O Nb O O O O", "tags": "111001101011111101001001001001000101011101111011100000110100111010100101112111121122211222112212121121212222222112221212121211122212112121121112111111111111111111111111111", "positions_angstrom": [[1.623, 3.559, 11.272], [1.441, 2.962, 13.998], [3.469, 4.484, 12.819], [1.158, 9.436, 7.477], [10.282, 9.322, 8.283], [6.062, 4.234, 10.47], [3.1, 9.744, 13.049], [3.871, 9.848, 6.792], [4.227, 4.989, 14.184], [7.702, 5.45, 6.743], [4.258, 0.071, 9.528], [4.809, 8.302, 11.44], [1.368, 6.118, 11.0], [0.534, 6.91, 12.125], [5.25, 0.317, 12.204], [0.949, 0.542, 11.936], [6.388, 6.367, 6.544], [0.795, 8.489, 11.992], [8.786, 3.986, 9.136], [4.925, 8.612, 6.622], [10.254, 4.387, 9.658], [4.45, 1.598, 9.113], [5.206, 7.167, 7.304], [9.133, 9.98, 12.332], [5.641, 7.363, 8.869], [8.546, 9.056, 5.704], [4.667, 9.326, 12.722], [4.771, 2.083, 7.6], [7.656, 3.997, 6.008], [1.261, 4.738, 10.181], [1.164, 9.407, 5.866], [3.706, 4.853, 8.2], [9.131, 0.048, 6.106], [4.969, 4.693, 9.31], [3.899, 6.18, 7.264], [7.606, 3.647, 10.213], [9.299, 10.493, 7.736], [1.277, 2.182, 15.505], [7.224, 0.298, 13.913], [7.303, 7.962, 10.802], [9.624, 7.906, 7.823], [-0.022, 9.784, 11.485], [4.558, 0.748, 18.355], [8.354, 9.652, 13.745], [5.709, 9.87, 9.676], [0.422, 7.996, 5.457], [3.11, 10.548, 10.633], [6.349, 5.516, 11.428], [5.876, 8.32, 10.168], [3.931, 3.467, 7.368], [6.352, 2.299, 7.468], [4.395, 0.877, 6.556], [0.125, 0.099, 5.4], [2.744, 9.601, 5.607], [7.8, 8.106, 13.503], [2.53, 0.372, 12.066], [9.46, 7.758, 6.187], [0.934, 6.536, 13.633], [7.792, 2.586, 6.814], [8.871, 6.288, 5.967], [7.035, 3.402, 15.65], [9.2, 9.709, 15.108], [9.484, 6.613, 11.685], [8.246, 1.367, 5.824], [5.056, 1.922, 12.34], [8.867, 2.793, 8.025], [5.7, 2.556, 13.613], [2.251, 5.004, 8.898], [7.91, 5.144, 8.348], [2.337, 3.333, 12.717], [3.472, 9.816, 8.379], [10.358, 9.598, 9.88], [0.917, 2.868, 18.971], [3.409, 6.296, 14.776], [0.727, 9.873, 24.417], [9.128, 5.267, 16.224], [4.915, 10.01, 20.443], [7.978, 6.374, 20.757], [5.758, 7.896, 19.406], [5.969, 6.375, 24.42], [2.3, 0.947, 15.624], [7.491, 4.417, 18.639], [1.041, 8.123, 22.601], [8.784, 9.878, 24.368], [8.781, 6.382, 24.375], [4.964, 3.447, 17.682], [-0.444, 2.782, 20.49], [4.822, 1.126, 23.989], [3.572, 4.633, 22.407], [7.414, 6.379, 22.898], [1.649, 5.939, 16.72], [3.867, 8.246, 20.271], [3.571, 1.126, 22.402], [6.297, 4.628, 22.604], [4.971, 7.531, 15.698], [6.296, 1.127, 22.604], [2.861, 6.446, 20.68], [3.527, 6.385, 24.366], [0.028, 7.69, 16.062], [2.949, 8.842, 18.561], [4.826, 4.627, 23.992], [3.559, 1.047, 20.216], [6.296, 8.127, 22.607], [3.579, 4.567, 20.386], [1.045, 1.126, 22.6], [8.824, 1.127, 22.414], [8.783, 2.877, 24.369], [5.97, 9.877, 24.42], [1.042, 4.629, 22.595], [2.159, 9.875, 22.884], [3.528, 9.878, 24.357], [8.783, 1.113, 20.159], [1.086, 9.571, 19.158], [-0.421, 1.125, 23.995], [8.823, 4.629, 22.415], [4.821, 8.126, 23.993], [4.888, 0.808, 15.658], [-0.42, 4.626, 23.996], [3.924, 3.825, 15.242], [-0.423, 8.124, 23.999], [9.793, 1.556, 18.344], [0.726, 6.372, 24.418], [7.535, 9.848, 20.699], [0.726, 2.879, 24.412], [2.002, 1.038, 18.82], [2.275, 2.823, 20.744], [6.377, 6.264, 18.421], [2.162, 6.377, 22.887], [7.412, 9.877, 22.896], [3.529, 2.878, 24.356], [8.814, 4.504, 20.294], [5.97, 2.877, 24.416], [4.494, 6.207, 17.323], [2.387, 9.796, 20.803], [7.414, 2.877, 22.895], [8.767, 8.284, 20.062], [2.161, 2.878, 22.882], [4.789, 2.712, 20.388], [7.545, 2.976, 20.773], [8.824, 8.124, 22.414], [0.118, 7.759, 19.216], [3.28, 4.589, 16.961], [6.194, 9.95, 18.748], [3.571, 8.125, 22.404], [8.322, 7.028, 18.382], [8.323, 9.678, 18.327], [0.528, 9.905, 17.272], [1.614, 7.234, 15.341], [7.71, 6.68, 12.237], [5.319, 9.064, 17.008], [7.002, 1.378, 19.012], [2.491, 4.274, 18.767], [6.107, 3.073, 19.052], [-0.429, 10.027, 20.398], [5.688, 5.668, 14.224], [1.551, 3.194, 16.755], [2.939, 8.537, 15.805], [7.56, 5.115, 15.279], [10.108, 6.38, 17.643], [3.257, 1.888, 12.46], [-0.247, 1.63, 15.648], [3.441, 10.348, 16.871], [-0.19, 4.762, 18.906], [6.446, 1.527, 15.173], [5.341, 2.923, 11.135], [6.754, 6.565, 16.333], [9.431, 10.765, 16.772], [5.37, 5.089, 19.756], [8.191, 5.311, 13.529], [5.23, 8.645, 14.033], [7.564, 0.899, 16.528]]}, "run_times": ["melt and quench of 2 cells with the learned potential PET-MAD, 64 runs (171 atoms): 4,089 to 6,558 s each on 4 vCPUs (AMD EPYC).", "r²SCAN relaxation, 128 runs (171 atoms): 105 to 1,025 s each on 16 vCPUs (AMD EPYC, Intel Xeon).", "HSE06 single point, 4 runs (171 atoms): 503 to 756 s each on 16 vCPUs (AMD EPYC)."]}